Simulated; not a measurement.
{"formula": "CdS", "space_group": "P6_3mc", "property": "the optical frequencies, with the atoms that move in each", "method": {"name": "lattice dynamics at Γ, starting from the crystal as relaxed in vdW-DF-cx", "program": "VASP 6.6.1", "run_in": "vdW-DF-cx", "as_run": ["VASP calculated the vibrations at Γ from displacements in vdW-DF-cx, for the relaxed crystal."], "in_general": "The harmonic frequencies at the zone centre of the primitive cell are calculated in the ground state's own method and magnetic order, for a metal or an insulator. They leave out the longitudinal shift, anharmonicity and the rest of the zone, so they can't show that a crystal is stable. Against 15 or more crystals' measurements, r²SCAN's and HSE06's highest frequency was typically 2 or 3% off, more if soft. Our DFT code gives the force constants, or VASP the forces on displaced atoms, from which our own scripts take them. The scripts impose the crystal's symmetry and the acoustic sum rule, and find the modes."}, "notes": ["VASP calculated the vibrations at Γ from displacements in vdW-DF-cx, for the relaxed crystal."], "structure": {"cell": {"a": 4.137, "c": 6.733}, "sites": [["Cd", "2b", "1/3", "2/3", 0], ["S", "2b", "1/3", "2/3", 0.3763]], "relaxed_in": "vdW-DF-cx", "starting_structure": "a measured one from the Crystallography Open Database"}, "values": {"lowest_optical_vibration_at_Γ_in_cm⁻¹": 38, "highest_vibration_at_Γ_without_the_longitudinal_shift_in_cm⁻¹": 294}, "notes_on_the_results": {"notes": ["Optical vibrations at Γ in cm⁻¹, each with the element that has the largest share of its kinetic energy: 38 (×2, 83% Cd), 132 (97% Cd), 228 (78% S), 234 (×2, 78% S), 248 (×2, 83% S), 294 (97% S). In a polar crystal these are the transverse frequencies.", "Each element's frequency in cm⁻¹, if one of its atoms moved in every primitive cell, all in step, with the other atoms held, as a root mean square over sites and directions: Cd 115 and S 228. The root mean square of all the frequencies at Γ, with the three acoustic ones as zero, is 181 cm⁻¹."]}, "run_times": {"this_calculation": ["VASP, vdW-DF-cx forces in one displaced cell for Γ phonons, 8 runs (4 atoms): from 69 s (320 k-points) to 3.0 min (1,152 k-points) on 16 vCPUs, summing to 16 min."]}}